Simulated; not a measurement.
{"formula": "ZnGeAsP", "space_group": "Cc", "property": "band gap", "method": {"name": "HSE06, without phonons or spin–orbit coupling, but for the values that name the coupling", "program": "dft", "known_error": "In our tests on 150 semiconductors to which it gave 1 to 4 eV, HSE06 missed the measured gap by 0.3 eV on average, and was up to about 1 eV too narrow in ionic ones."}, "notes": ["Coordinates of k are in the reciprocal axes of the conventional cell."], "structure": {"cell": {"a": 7.87, "b": 7.863, "c": 6.72, "beta": 125.5}, "sites": [["Zn", "4a", 0, 0.1345, 0], ["Ge", "4a", 0.0136, 0.3798, 0.5001], ["As", "4a", 0.1341, 0.1245, 0.7501], ["P", "4a", 0.1317, 0.3781, 0.2505]], "relaxed_in": "r²SCAN", "starting_structure": "a calculated one from the Open Quantum Materials Database"}, "values": {"band_gap_eV": 1.61, "gap_type": "indirect", "valence_top_at": "Γ", "conduction_bottom_at": "zone-boundary point k = (0, 1, 0)", "least_direct_gap_eV": 1.68, "least_direct_gap_at": "Γ", "band_gap_with_spin_orbit_eV": 1.58}, "ground_state": {"method": "r²SCAN", "program": "dft", "energy_above_hull_meV_per_atom": 3, "band_gap_eV": 1.15, "magnetic_order": "none"}, "notes_on_the_results": {"notes": ["The gap with spin–orbit coupling is HSE06's, less the 0.03 eV that the coupling takes from the gap in r²SCAN on this structure."]}, "run_times": {"this_property": ["HSE06 single point with band energies (8 atoms, 100 k-points, bands at 3 k-points): 41 s on 16 vCPUs (AMD EPYC).", "r²SCAN+SOC single point with band energies (8 atoms, 60 k-points, with a search for the band edges over many further k-points): 30 s on 16 vCPUs (AMD EPYC).", "Together these used 19 vCPU-minutes.", "Of these, the runs added for a study of the band edges with spin–orbit coupling (methods run: r²SCAN+SOC) used 8.0 vCPU-minutes.", "A calculation may also rest on runs that weren't added for it."]}}